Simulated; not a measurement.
{"formula": "NaSn4(PO4)3", "space_group": "R3c", "property": "spin–orbit splittings at the band edges", "method": {"name": "r²SCAN with spin–orbit coupling", "program": "dft", "known_error": "In our tests on 11 semiconductors with no atom heavier than tellurium, r²SCAN's split-off energies were typically 5% under the measured ones (in Carrier and Wei, arXiv:cond-mat/0403409), while its gaps are usually too narrow, and its spin splittings have had only one test against measurement (Sakano et al., arXiv:1205.3005)."}, "notes": ["The bands, and so the gap, were made self-consistent with spin–orbit coupling, with no atom moved.", "Coordinates of k are in the reciprocal axes of the conventional cell.", "The remaining notes are on the crystal's structure and ground state.", "The gap in r²SCAN is typically 20 to 30% too narrow, by our tests."], "values": {"r²SCAN_gap_without_the_coupling_eV": 4.19, "r²SCAN_gap_with_the_coupling_eV": 4.12, "valence_top_at": "Γ", "conduction_bottom_at": "near k = (0.12, 0, 0)", "valence_spin_splitting_meV": 0, "valence_spin_splitting_coefficient_α_eV_Å": "under 0.05", "conduction_spin_splitting_meV": 51}, "structure": {"cell": {"a": 9.649, "c": 24.315}, "sites": [["Na", "6a", 0, 0, 0.0028], ["Sn", "6a", 0, 0, 0.1489], ["Sn", "18b", 0.1382, 0.406, 0.4479], ["P", "18b", 0.005, 0.4553, 0.2421], ["O", "18b", 0.0228, 0.4821, 0.6865], ["O", "18b", 0.0453, 0.4371, 0.5662], ["O", "18b", 0.1491, 0.4019, 0.1183], ["O", "18b", 0.1718, 0.4901, 0.2612]], "relaxed_in": "r²SCAN", "starting_structure": "a measured one from the Crystallography Open Database"}, "ground_state": {"method": "r²SCAN", "program": "dft", "energy_above_hull_meV_per_atom": 0, "magnetic_order": "none"}, "notes_on_the_results": {"notes": ["Without the coupling, neither edge is a threefold level that lies clear of the other bands, so no split-off energy is given.", "Spins at the valence edge: the band's two branches lie within 1 meV of each other. Near Γ they have no splitting that is linear in k, or one with a coefficient under 0.05 eV Å. The fit gives about 0.010, which is too small to be resolved here.", "Spins at the conduction edge: the band's two branches lie 51 meV apart. The edge lies 0.094 Å⁻¹ from Γ, where time reversal makes them meet, and 29 meV lower than the band there. The mean of the two branches is lower at the edge too, and without the coupling the edge already lies 0.09 Å⁻¹ from Γ. So it has been moved by something besides the splitting, and no linear coefficient describes it. Close to Γ the band's branches part by 2αk, with α of 0.46 eV Å across [0 0 1] and next to nothing along it, which doesn't count as the edge's."]}, "run_times": {"this_property": ["r²SCAN+SOC single point with band energies (40 atoms, 16 k-points, with a search for the band edges over many further k-points): 2.6 min on 16 vCPUs (AMD EPYC)."]}}